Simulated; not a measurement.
{"formula": "Sr3Lu4O9", "space_group": "R32", "property": "large polarons", "method": {"name": "r²SCAN, by Fröhlich's model and Feynman's solution of it, from the band masses, the Born charges and the vibrations at Γ", "program": "dft", "known_error": "In our tests on six simple semiconductors and halides, the electrons' coupling lay within 20% of the value that follows from measurements in five (listed by Devreese, arXiv:cond-mat/0004497) and was half of it in CuCl (whose measured phonon we took from memory), and holes, edges of d or f bands and compounds of Pb, Bi or Po weren't tested."}, "notes": ["The remaining notes are on the crystal's structure and ground state.", "The gap in r²SCAN is typically 20 to 30% too narrow, by our tests."], "caution": "The crystal's structure or ground state is in some doubt; see the notes after the results.", "structure": {"cell": {"a": 5.865, "c": 24.673}, "sites": [["Sr", "3a", 0, 0, 0], ["Sr", "6c", 0, 0, 0.4133], ["Lu", "6c", 0, 0, 0.1558], ["Lu", "6c", 0, 0, 0.2816], ["O", "9d", 0.5832, 0, 0], ["O", "18f", 0.0135, 0.4187, 0.4435]], "relaxed_in": "r²SCAN", "starting_structure": "a calculated one from the Open Quantum Materials Database"}, "values": {"electron_frohlich_coupling": null, "electron_polaron_binding_meV": null, "electron_polaron_mass_m_e": null, "hole_frohlich_coupling": null, "hole_polaron_binding_meV": null, "hole_polaron_mass_m_e": null, "mean_longitudinal_polar_phonon_meV": null}, "ground_state": {"method": "r²SCAN", "program": "dft", "energy_above_hull_meV_per_atom": 68, "magnetic_order": "none"}, "notes_on_the_results": {"notes": ["A vibration at Γ is imaginary, at 47i cm⁻¹, so the crystal would distort. That vibration's kinetic energy is 86% Sr. The model can't be solved with that vibration. ε∞, which doesn't depend on the vibrations, is 3.75.", "The remaining notes are on the crystal's structure and ground state.", "Another structure of this formula, one built by analogy with a form of Ba₃Lu₄O₉, in space group R3, lies 15 meV per atom below the crystal."]}, "run_times": {"this_property": ["r²SCAN DFPT Γ-point phonons, permittivity and Born charges with their ground state (16 atoms, 49 k-points, further k-points of its own for the field's response): 2.4 min on 4 vCPUs (Intel Xeon 6975P-C).", "r²SCAN single point with band energies (16 atoms, 49 k-points, bands at 56 k-points): 16 s on 16 vCPUs (AMD EPYC).", "Together these used 14 vCPU-minutes."]}}